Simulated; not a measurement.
{"material": "amorphous SiO₂/largely crystalline HfO₂ with an oxide layer of 75% Nb and 25% Ca", "family": "dipole layers between amorphous silica and largely crystalline hafnia", "design": {"dopant": "Ca", "codopant": "Nb", "share": 75}, "added_cations_1e14_per_cm2": {"Ca": 1.81, "Nb": 5.44}, "method": "Learned potentials made this structure. NEP89 quenched the two films, and PET-MAD relaxed them, and then, with every mass set to 25 u, melted the middle of the stack at 5000 K, held it at 3200 K for 4.5 ps, cooled it to 1400 K in 9 ps and then to 100 K, and relaxed it. r²SCAN at 500 eV (PAW, Γ point, dipole correction) then relaxed it for up to 12 steps, towards 0.12 eV/Å. Atoms tagged 0 stayed where the potentials put them, and those tagged 2 moved as one body. The undoped stacks' and crystalline oxides' values were calculated beforehand in the DFT code, with the same PAW files. A threshold shift is the vacuum step of a blank, which is the same stack with a layer of HfO₂, less this stack's.", "check_against_measurements": "This method missed its check: for six elements, differences between mean shifts were 0.32 V off, where 0.25 was allowed and predicting no change gives 0.44. That supports a large change's direction, and not its size. The other quantities are unchecked. No measured shift was compared for Ca. No measured shift was compared for Nb.", "limits": "There is no silicon channel, gate metal or fixed charge, and the layer was put at the interface by hand. The potentials have no explicit long-range electrostatics. PET-MAD's energies favour large dipoles more than r²SCAN's do, so it probably exaggerates differences between layers. The slab's free faces can set its gap. The melt's height is fixed by an assumed volume for each oxide, which the added thickness mostly repeats.", "note": "This is one small glass. Its step scatters from glass to glass by 0.6 to 1.2 V, depending on the layer, so only the mean of many is a prediction. A state's shares are as the DFT code divides it among the atoms, and another division would give other shares.", "zero_of_the_shifts": "The blank only adds HfO₂ to HfO₂, which should shift nothing, yet its vacuum step lies 0.26 ± 0.05 V from that of the stack with no layer, for an unknown cause. So the zero of these shifts is unsure by about that much, and those from the blank were mostly more negative than the measured ones.", "threshold_shift_of_all_cells_V": {"mean": -0.289, "standard_error": 0.073, "cells": 126, "mean_from_the_stack_with_no_layer": -0.029}, "r2SCAN": {"vacuum_step_hafnia_less_silica_eV": -0.802, "slab_gap_eV": 3.038, "highest_filled_state_shares": {"O": 0.94, "Si": 0.0, "Hf": 0.06, "Nb": 0.0, "Ca": 0.0}, "lowest_empty_state_shares": {"O": 0.32, "Si": 0.01, "Hf": 0.04, "Nb": 0.62, "Ca": 0.0}, "threshold_shift_V": -0.824, "largest_force_left_eV_per_angstrom": 0.12, "dopants": {"Ca": {"effective_coordination_number": 4.59, "oxygen_bond_angstrom": 2.358, "share_of_its_oxygens_on_Si": 0.5, "share_of_its_oxygens_on_Hf": 0.2}, "Nb": {"effective_coordination_number": 4.46, "oxygen_bond_angstrom": 1.909, "share_of_its_oxygens_on_Si": 0.21, "share_of_its_oxygens_on_Hf": 0.66}}, "Si_O_Si_bridges": 44, "oxygens_on_one_Si": 8, "O_O_bonds": 0}, "structure_from_the_learned_potentials": {"cell_angstrom": [10.5, 10.5, 30.0], "elements": "O Si O O O O O O O O O O O Si Si Si O O Si Si O O O O Si Si O Si Si O Si O Si O O O O Si O Si Si O O O Si O O O O O Si O O O O O O O Si O Si O Si O O Si Si Si Si O O O O Hf O O O Hf O O O Hf O O Hf O O Hf Hf O O Hf O O O O Hf O O O O Hf Hf O Hf O Hf Hf O Hf O O O Hf O O Hf O O Hf O O O Hf Hf O Hf O O O O Hf Hf O O Hf O O O O O Hf O O O Nb O O O O O Nb O O Nb O O Ca Nb O O Ca O O Nb Nb O O O", "tags": "1001100011101111001100100000111001101100011111010110100111100001110011001211212221112211222111111221212222212112122211212211211122122112211122211111111111111111111111111", "positions_angstrom": [[7.409, 9.651, 12.014], [8.002, 7.991, 6.32], [7.133, 3.147, 7.691], [8.014, 6.462, 9.687], [0.163, 3.534, 10.528], [8.863, 3.274, 5.784], [6.727, 7.056, 5.934], [1.797, 2.548, 8.77], [8.725, 7.523, 12.534], [0.424, 10.109, 20.607], [1.564, 6.305, 11.301], [3.029, 1.208, 6.856], [10.024, 9.927, 12.36], [6.747, 10.433, 13.283], [8.687, 2.234, 13.592], [0.103, 3.782, 12.126], [7.755, 9.486, 5.659], [6.931, 1.698, 5.435], [4.74, 4.927, 11.666], [2.849, 9.169, 11.875], [6.109, 5.636, 8.067], [7.339, 0.576, 7.795], [7.655, 2.928, 12.546], [2.779, 5.827, 8.672], [5.842, 5.8, 6.48], [6.678, 1.872, 8.562], [9.803, 2.257, 8.239], [6.895, 0.259, 6.236], [4.467, 8.767, 9.707], [9.518, 4.963, 12.371], [9.398, 6.282, 13.294], [10.271, 7.116, 8.452], [10.006, 3.238, 6.921], [1.552, 9.098, 10.857], [5.189, 3.407, 11.953], [5.298, 10.439, 6.238], [1.483, 4.227, 12.876], [6.391, 2.364, 11.72], [10.113, 4.796, 7.367], [2.876, 5.554, 7.072], [8.895, 7.682, 9.11], [6.856, 2.069, 10.175], [5.797, 1.088, 12.559], [4.242, 9.629, 11.102], [8.839, 8.954, 11.808], [2.183, 0.162, 12.494], [8.03, 8.326, 7.905], [3.499, 4.783, 10.678], [1.516, 6.285, 6.487], [5.844, 9.553, 14.231], [0.819, 10.4, 11.515], [4.183, 9.732, 8.404], [8.031, 0.774, 13.941], [0.881, 2.665, 6.272], [4.234, 6.1, 6.349], [9.161, 8.78, 10.237], [2.277, 2.508, 15.762], [3.49, 7.558, 10.188], [2.715, 6.126, 10.211], [3.01, 3.944, 6.879], [10.464, 6.344, 7.028], [6.355, 4.455, 5.664], [4.367, 0.51, 7.442], [10.124, 2.363, 12.813], [0.413, 0.958, 10.375], [6.412, 6.413, 9.483], [2.219, 2.569, 7.19], [7.271, 3.165, 6.079], [0.379, 2.31, 9.496], [5.851, 7.96, 9.457], [9.401, 7.14, 6.022], [5.075, 1.674, 8.344], [9.078, 1.922, 18.859], [9.166, 10.151, 24.138], [7.498, 6.411, 17.324], [5.822, 5.62, 15.468], [5.665, 8.688, 22.744], [9.176, 5.914, 20.537], [2.165, 0.911, 22.558], [2.166, 3.436, 22.746], [7.416, 0.945, 24.513], [7.642, 8.352, 19.064], [1.852, 9.848, 18.305], [0.39, 2.891, 17.441], [7.414, 7.569, 23.034], [3.914, 6.196, 24.505], [3.629, 9.812, 20.298], [3.948, 3.309, 19.14], [2.166, 10.153, 24.139], [3.917, 9.004, 24.565], [9.164, 0.905, 22.555], [8.941, 0.52, 20.401], [9.265, 9.64, 18.677], [2.661, 1.764, 18.504], [3.888, 4.818, 20.506], [5.67, 7.379, 18.939], [7.382, 3.327, 19.327], [3.916, 0.945, 24.509], [2.166, 8.686, 22.747], [2.94, 8.05, 13.048], [5.666, 6.162, 22.552], [2.17, 5.968, 20.45], [3.915, 2.32, 23.038], [9.165, 3.431, 22.749], [5.666, 4.905, 24.134], [7.412, 3.755, 24.564], [3.914, 7.572, 23.036], [1.88, 4.278, 16.565], [7.414, 9.003, 24.561], [3.824, 8.475, 18.897], [7.355, 9.872, 20.242], [0.417, 3.752, 24.564], [7.48, 7.291, 20.822], [5.666, 10.154, 24.138], [9.167, 8.682, 22.746], [0.413, 6.193, 24.514], [9.114, 1.831, 16.74], [3.9, 7.274, 20.823], [9.169, 6.155, 22.553], [2.307, 0.692, 20.363], [2.16, 6.16, 22.555], [3.916, 3.755, 24.564], [0.446, 4.798, 20.744], [0.429, 8.626, 19.266], [0.415, 7.566, 23.039], [9.176, 4.428, 19.095], [5.643, 5.993, 20.494], [3.623, 2.21, 20.828], [0.416, 9.002, 24.565], [7.415, 6.196, 24.505], [7.565, 0.566, 16.912], [2.165, 4.904, 24.137], [7.414, 2.318, 23.039], [3.827, 4.47, 17.25], [5.754, 4.661, 18.847], [0.416, 2.317, 23.038], [5.665, 3.438, 22.743], [0.068, 0.539, 16.272], [5.662, 2.149, 18.684], [9.353, 7.212, 19.014], [5.668, 0.912, 22.557], [9.166, 4.903, 24.138], [0.413, 0.943, 24.509], [7.634, 2.11, 20.885], [4.971, 9.798, 17.782], [1.837, 0.805, 16.819], [7.37, 4.81, 20.738], [0.466, 7.333, 20.935], [2.374, 5.538, 15.059], [0.509, 2.137, 20.716], [10.314, 5.262, 16.583], [5.289, 5.857, 17.136], [8.925, 2.952, 15.028], [7.802, 3.556, 17.173], [8.516, 5.18, 16.324], [2.105, 7.294, 18.903], [4.178, 5.735, 12.953], [3.642, 1.302, 14.106], [2.098, 6.05, 13.252], [8.464, 5.909, 14.565], [4.21, 7.311, 16.848], [4.808, 7.588, 14.491], [5.915, 5.672, 10.83], [1.915, 4.365, 18.819], [5.764, 0.871, 17.233], [0.248, 3.381, 19.338], [0.393, 6.737, 13.735], [2.799, 10.374, 15.672], [5.06, 1.645, 15.803]]}, "structure_after_r2SCAN": {"cell_angstrom": [10.5, 10.5, 30.0], "elements": "O Si O O O O O O O O O O O Si Si Si O O Si Si O O O O Si Si O Si Si O Si O Si O O O O Si O Si Si O O O Si O O O O O Si O O O O O O O Si O Si O Si O O Si Si Si Si O O O O Hf O O O Hf O O O Hf O O Hf O O Hf Hf O O Hf O O O O Hf O O O O Hf Hf O Hf O Hf Hf O Hf O O O Hf O O Hf O O Hf O O O Hf Hf O Hf O O O O Hf Hf O O Hf O O O O O Hf O O O Nb O O O O O Nb O O Nb O O Ca Nb O O Ca O O Nb Nb O O O", "tags": "1001100011101111001100100000111001101100011111010110100111100001110011001211212221112211222111111221212222212112122211212211211122122112211122211111111111111111111111111", "positions_angstrom": [[7.517, 9.78, 11.97], [8.002, 7.991, 6.32], [7.133, 3.147, 7.691], [8.036, 6.454, 9.687], [0.236, 3.614, 10.492], [8.863, 3.274, 5.784], [6.727, 7.056, 5.934], [1.797, 2.548, 8.77], [8.727, 7.581, 12.503], [0.674, 10.51, 20.5], [1.587, 6.394, 11.256], [3.029, 1.208, 6.856], [10.129, 9.913, 12.35], [6.882, 10.521, 13.279], [8.789, 2.341, 13.56], [0.188, 3.885, 12.089], [7.755, 9.486, 5.659], [6.931, 1.698, 5.435], [4.755, 4.967, 11.657], [2.912, 9.319, 11.83], [6.109, 5.636, 8.067], [7.339, 0.576, 7.795], [7.712, 3.019, 12.537], [2.779, 5.827, 8.672], [5.842, 5.8, 6.48], [6.678, 1.872, 8.562], [9.803, 2.257, 8.239], [6.895, 0.259, 6.236], [4.519, 8.778, 9.692], [9.584, 5.049, 12.303], [9.442, 6.352, 13.24], [10.271, 7.116, 8.452], [10.006, 3.238, 6.921], [1.647, 9.222, 10.778], [5.204, 3.445, 12.006], [5.298, 10.439, 6.238], [1.548, 4.349, 12.866], [6.445, 2.434, 11.73], [10.113, 4.796, 7.367], [2.876, 5.554, 7.072], [8.895, 7.682, 9.11], [6.861, 2.114, 10.174], [5.884, 1.151, 12.572], [4.331, 9.667, 11.073], [8.904, 9.006, 11.778], [2.245, 0.3, 12.418], [8.03, 8.326, 7.905], [3.504, 4.797, 10.681], [1.516, 6.285, 6.487], [6.06, 9.603, 14.246], [0.867, 10.476, 11.481], [4.183, 9.732, 8.404], [8.163, 0.876, 13.906], [0.881, 2.665, 6.272], [4.234, 6.1, 6.349], [9.199, 8.799, 10.208], [2.48, 2.829, 15.635], [3.548, 7.572, 10.151], [2.752, 6.159, 10.198], [3.01, 3.944, 6.879], [10.464, 6.344, 7.028], [6.355, 4.455, 5.664], [4.367, 0.51, 7.442], [10.207, 2.456, 12.753], [0.354, 1.015, 10.377], [6.437, 6.414, 9.472], [2.219, 2.569, 7.19], [7.271, 3.165, 6.079], [0.376, 2.357, 9.492], [5.905, 7.971, 9.46], [9.401, 7.14, 6.022], [5.075, 1.674, 8.344], [9.288, 2.326, 18.798], [9.377, 10.586, 24.019], [7.642, 6.519, 17.163], [5.834, 5.94, 15.32], [5.876, 9.122, 22.625], [9.351, 6.349, 20.396], [2.376, 1.345, 22.439], [2.377, 3.871, 22.627], [7.627, 1.38, 24.394], [7.792, 8.866, 19.032], [2.066, 10.191, 18.174], [0.619, 3.129, 17.363], [7.626, 8.004, 22.915], [4.125, 6.63, 24.386], [3.841, 10.197, 20.176], [4.164, 3.678, 19.038], [2.377, 10.588, 24.02], [4.128, 9.438, 24.446], [9.375, 1.34, 22.436], [9.194, 0.945, 20.343], [9.466, 10.119, 18.625], [2.941, 2.095, 18.371], [4.077, 5.226, 20.377], [5.924, 7.776, 18.826], [7.573, 3.709, 19.225], [4.127, 1.38, 24.39], [2.377, 9.121, 22.628], [2.957, 8.193, 12.991], [5.877, 6.597, 22.434], [2.354, 6.344, 20.342], [4.126, 2.755, 22.92], [9.376, 3.866, 22.63], [5.877, 5.339, 24.016], [7.624, 4.19, 24.445], [4.125, 8.006, 22.917], [2.066, 4.569, 16.489], [7.626, 9.438, 24.442], [4.016, 8.823, 18.796], [7.583, 10.32, 20.263], [0.628, 4.187, 24.445], [7.674, 7.724, 20.73], [5.878, 10.589, 24.019], [9.378, 9.117, 22.627], [0.624, 6.628, 24.395], [9.335, 1.993, 16.717], [4.108, 7.674, 20.683], [9.38, 6.59, 22.434], [2.549, 1.084, 20.26], [2.371, 6.594, 22.436], [4.127, 4.189, 24.445], [0.605, 5.209, 20.607], [0.614, 9.034, 19.151], [0.626, 8.001, 22.92], [9.352, 4.856, 18.914], [5.846, 6.394, 20.381], [3.836, 2.613, 20.723], [0.627, 9.437, 24.447], [7.626, 6.631, 24.386], [7.743, 0.787, 16.884], [2.376, 5.338, 24.018], [7.625, 2.753, 22.92], [4.018, 4.79, 17.162], [5.943, 5.017, 18.758], [0.627, 2.752, 22.919], [5.876, 3.872, 22.625], [0.304, 0.778, 16.171], [5.872, 2.514, 18.552], [9.476, 7.67, 18.873], [5.879, 1.346, 22.438], [9.377, 5.337, 24.019], [0.624, 1.378, 24.391], [7.849, 2.532, 20.787], [5.164, 10.167, 17.704], [2.07, 1.129, 16.695], [7.583, 5.229, 20.61], [0.642, 7.744, 20.802], [2.529, 5.84, 14.998], [0.696, 2.548, 20.609], [10.577, 5.498, 16.48], [5.478, 6.177, 17.021], [9.094, 3.055, 14.984], [7.991, 3.736, 17.08], [8.758, 5.327, 16.289], [2.278, 7.661, 18.8], [4.207, 5.854, 12.883], [3.778, 1.747, 13.967], [2.14, 6.211, 13.198], [8.543, 5.926, 14.514], [4.378, 7.642, 16.814], [4.78, 7.822, 14.451], [5.941, 5.645, 10.795], [2.092, 4.702, 18.716], [5.951, 1.222, 17.113], [0.404, 3.769, 19.223], [0.422, 6.842, 13.69], [3.034, 10.733, 15.523], [5.306, 1.926, 15.616]]}, "run_times": ["melt and quench of 2 cells with the learned potential PET-MAD, 64 runs (169 atoms): 3,051 to 6,367 s each on 4 vCPUs (AMD EPYC).", "r²SCAN relaxation, 128 runs (169 atoms): 98 to 828 s each on 16 vCPUs (AMD EPYC, Intel Xeon).", "HSE06 single point, 3 runs (169 atoms): 492 to 898 s each on 16 vCPUs (AMD EPYC, Intel Xeon)."]}